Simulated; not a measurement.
{"property": "capture of carriers at a defect's level", "host": "diamond", "formula": "C", "space_group": "Fd-3m", "defect": "Ga on a site of C", "symbol": "Ga_C", "level": "(+1/0)", "series": ["Capture at the levels of Ga_C in diamond", "Capture at the (+1/0) level of Ga_C in diamond, alone and with a neighbouring defect", "Capture at the (+1/0) level of defects on a site of C in diamond", "Capture at the (+1/0) level of Ga on a group-IV site, in several hosts"], "method": "Every value is calculated by DFT, and not measured, in our plane-wave PAW DFT code. Each is under its method's name: the screened hybrid HSE06; DD-r²SCAN, which is r²SCAN with a share of 1/ε∞ = 0.173 of unscreened exact exchange; the middle-range hybrid HISS; or plain r²SCAN, whose gap is too narrow. The cell has 216 sites, on r²SCAN's lattice, with a shifted 2×2×2 k-mesh and smooth cutoffs centred on 390 eV (HSE06, DD-r²SCAN, HISS and r²SCAN). Each charge's start came from a search of many sites, shapes and spins in r²SCAN and HSE06. HSE06 relaxed those starts. To find two states that a downhill path joins, one charge's structure is then given the other charge and relaxed. Each method relaxed both states at those spins, and followed each along the line through the minima, with closed shells kept unpolarised. Lower electronic states were searched for at both minima's structures, and not at the other points. The points take a looser SCF tolerance than the default, which moved a test's energy by under 0.2 meV. Where the carrier leaves its orbital on the defect, the difference of the two curves is extended as a straight line. Levels have Kumagai and Oba's correction (Phys. Rev. B 89, 195205), and count from that method's own band edges. Cross-sections follow Alkauskas, Yan and Van de Walle (Phys. Rev. B 90, 075202), on each method's anharmonic curves. All take HSE06's electron–phonon coupling with the bands within 26 meV of the edge, uncorrected for the cell's charge, and a point charge's Sommerfeld factor at HSE06's harmonic mean mass. That analysis is by our own code. There is no spin–orbit coupling, dispersion term, vibrational entropy or narrowing of the gap by vibrations.", "lab_check": {"result": "This kind missed most of the marks that were set before it was compared with measurements. Only its levels passed. The figures are HSE06's, mostly for Si, Ge and GaN, and no gate oxide or silicon nitride was checked.", "levels": "Passed in HSE06 and DD-r²SCAN, and missed in the other two. 55 of 57 were found, and missed by 0.13 eV on average (10% of the gap), and by up to 0.67. DD-r²SCAN's missed by 0.13, HISS's by 0.18 and r²SCAN's by 0.28. Differences within a host missed by 0.14 eV, which is 90% of their mean size, though those over 0.2 eV had the right sign in 93% of pairs. The only three in oxides (Ga₂O₃ and ZnO) were all about 0.4 eV too shallow (34 to 71% of their depth). HSE06's gaps of GaN and AlN are 8% too narrow, and the other hybrids' 5 to 16% too wide. Oxides' gaps may be further off.", "relaxation_energies": "Missed. 20 were too large by 0.17 eV on average (53% of the measured mean), as an offset and not a factor, and the other hybrids' were larger still. In GaN about 0.07 eV of that comes from how the measured ones are defined. Changes within a host were good to 28%, and those over 0.1 eV had the right sign in 96% of pairs. Ten phonon energies were 37% too low, largely as they leave out the ions beyond the cell.", "light": "Missed. All 16 energies were too low, by 0.45 eV on average (17%; DD-r²SCAN's missed by 12% and HISS's by 11%) and by up to 1.3 in ZnO, though changes over 0.2 eV within a host all had the right sign. Ten widths in GaN were within 11% on average, but their order was unreliable.", "cross_sections": "Missed badly. 30 of 44 got a value. The 16 that release under three times their relaxation energy were off by a median factor of 10, and by up to 10⁵. The other 14 were off by a median factor of about 6,000, and by up to 10¹⁰ or more, nearly all too low, as were all 7 at attractive centres.", "barriers": "Missed. The cross-sections' own had a value for only 11, which missed by 0.02 eV on average, or as much as their size. Of the 16 classical barriers on the curves, 8 were under 0.1 eV, and the rest were 0.12 to 2.3 eV. So a high barrier or a small cross-section here doesn't show that the real capture is slow."}, "known_error": "A random sample, of 69 levels of 25 defects, was repeated in HSE06 in a cell about twice as large, at one k-point. In gaps over 2 eV the levels moved by 0.3% of the gap on average, the relaxation energies by 1.5% of their mean and the barriers by 5% of theirs. In narrower gaps those were 1.3%, 7% and 27%, the last mostly in a few cases. Cross-sections typically moved under twofold, but at worst by over 10⁵ (in Ge). By the later, fuller set of those repeats, about one in nine distances between the minima, and one in seven Huang–Rhys factors, moved by 10% or more. Searching 26 crossings in all coordinates changed their barriers by about 20% of their mean, and lowered 5 by over 0.1 eV. In a small cell, VASP's HSE06 repeated 172 sums of the two relaxation energies to 0.3% of their mean in the wider gaps, and to 0.5% in the narrower. In one more it ended in another electronic state, and was 55% higher. A barrier that rests on an extended curve is rough. Searching 47 defects again, with three times the random moves, found a state that was over 0.1 eV lower at 5 of their 154 stable charges (3%), all in oxides.", "definitions": "Q is the mass-weighted distance along the straight line from the higher charge's minimum (x = 0) to the lower's (x = 1). A charge's relaxation energy is its energy at the other's structure above its own minimum. Its phonon energy is from the cell's curvature along Q about that minimum, and its Huang–Rhys factor counts the phonons in its relaxation. A barrier on the curves is the least classical energy at which the two states meet, with the carrier at its band's edge. Tunnelling or a crossing off the line can make a real activation energy far lower, and a repulsive centre's field adds to it. Marcus's is (released − λ)²/4λ, for the mean relaxation energy λ, where the two are within twofold. A capture is inverted if it releases more than the final charge's relaxation energy. Light's energies are vertical ones, between the level and that band's edge. They're given where they lie in the gap and both charges keep the carrier on the defect, and don't show that it glows. A width is at half height, for a Gaussian. It takes one vibration along the line for all those in the cell, and so is narrower than they would give wherever soft and stiff ones both take part. A cross-section is for direct capture by many phonons alone, into one final structure, and is the coefficient over √(3kT/m), with the density-of-states mass. It leaves out capture through excited or hydrogen-like states, other vibrations, Auger capture and light, so a real one can be far larger. The carrier is taken to be in its band, though many oxides trap holes by themselves. A host's atom between the sites, with an empty site beside it, has sometimes just swung aside by about 1 Å, with its bonds whole. A small v is a vacancy.", "notes_with_values_in_HSE06_unless_they_name_another_method": ["Some of these results are doubtful; see the notes after them."], "band_gap_eV": {"HSE06": 5.29, "DD-r²SCAN": 5.59, "HISS": 6.02, "r²SCAN": 4.36}, "level_above_valence_band_eV": {"HSE06": 0.09, "DD-r²SCAN": 0.21, "HISS": 0.2, "r²SCAN": -0.08}, "distance_between_the_minima_u½Å": {"HSE06": 0.57, "DD-r²SCAN": 0.57, "HISS": 0.63, "r²SCAN": 0.45}, "longest_move_of_an_atom_Å": {"HSE06": 0.05, "DD-r²SCAN": 0.05, "HISS": 0.06, "r²SCAN": 0.04}, "states": [{"charge": 1, "net_spin_μB": 2, "structure_in_HSE06": "One Ga lies on a 4-fold site of C, with 4 C at 1.76 to 1.83 Å.", "relaxation_energy_eV": {"HSE06": 0.18, "DD-r²SCAN": 0.19, "HISS": 0.24, "r²SCAN": 0.09}, "phonon_energy_meV": {"HSE06": 67, "DD-r²SCAN": 68, "HISS": 67, "r²SCAN": 59}, "Huang_Rhys_factor": {"HSE06": 2.7, "DD-r²SCAN": 2.8, "HISS": 3.5, "r²SCAN": 1.5}}, {"charge": 0, "net_spin_μB": 1, "structure_in_HSE06": "One Ga lies on a 4-fold site of C, with 4 C at 1.78 to 1.87 Å.", "relaxation_energy_eV": {"HSE06": 0.23, "DD-r²SCAN": 0.24, "HISS": 0.3, "r²SCAN": 0.08}, "phonon_energy_meV": {"HSE06": 81, "DD-r²SCAN": 83, "HISS": 84, "r²SCAN": 73}, "Huang_Rhys_factor": {"HSE06": 2.8, "DD-r²SCAN": 2.9, "HISS": 3.6, "r²SCAN": 1.0}}], "electron_capture": {"reaction": "Ga_C(+1) + e⁻ → Ga_C(0)", "centre": "attractive", "energy_released_eV": {"HSE06": 5.2, "DD-r²SCAN": 5.38, "HISS": 5.82, "r²SCAN": 4.44}, "barrier_rests_on_an_extended_curve_in": "HSE06, DD-r²SCAN, HISS and r²SCAN", "barrier_on_the_curves_eV": {"HSE06": "over 2.5", "DD-r²SCAN": "over 2.5", "HISS": "over 2.5", "r²SCAN": "over 2.5"}, "Marcus's_barrier_eV": {"HSE06": "over 2.5", "DD-r²SCAN": "over 2.5", "HISS": "over 2.5", "r²SCAN": "over 2.5"}, "emitted_light_eV": {"HSE06": 4.98, "DD-r²SCAN": 5.14, "HISS": 5.51}, "its_width_at_0_K_eV": {"DD-r²SCAN": 0.33, "HISS": 0.38}, "absorbed_light_that_frees_the_carrier_eV": {"DD-r²SCAN": 5.57}, "no_cross_section": "No usable electron–phonon coupling was obtained."}, "hole_capture": {"reaction": "Ga_C(0) + h⁺ → Ga_C(+1)", "centre": "neutral", "energy_released_eV": {"HSE06": 0.09, "DD-r²SCAN": 0.21, "HISS": 0.2, "r²SCAN": -0.08}, "barrier_rests_on_an_extended_curve_in": "DD-r²SCAN, HISS and r²SCAN", "barrier_on_the_curves_eV": {"HSE06": 0.01, "DD-r²SCAN": 0.0, "HISS": 0.0, "r²SCAN": 0.08}, "Marcus's_barrier_eV": {"HSE06": 0.02, "DD-r²SCAN": 0.0, "HISS": 0.0, "r²SCAN": 0.08}, "absorbed_light_that_frees_the_carrier_eV": {"HSE06": 0.32, "DD-r²SCAN": 0.45, "HISS": 0.51}, "no_cross_section": "No usable electron–phonon coupling was obtained."}, "agreement_between_methods": {"the_level_lies": {"in the gap's lower half": "HSE06, DD-r²SCAN and HISS", "outside the gap": "r²SCAN"}, "the_lower_barrier_on_the_curves_is": {"the hole's": "HSE06, DD-r²SCAN, HISS and r²SCAN"}, "the_electron's_capture_is": {"inverted": "HSE06, DD-r²SCAN, HISS and r²SCAN"}, "the_hole's_capture_is": {"not inverted": "HSE06, HISS and r²SCAN", "inverted": "DD-r²SCAN"}, "range_of_λ_among_the_hybrids_as_percent_of_its_mean": 28}, "atoms_in_HSE06": {"orbital_that_takes_the_carrier": "By Löwdin's projections at x = 0.5 and one k-point, which can make like atoms differ, it has 20% on C2 (mostly p), 19% on C4 (mostly p) and 11% on Ga1 (mostly p), and 10% on the half of the atoms that is furthest from the defect.", "bonds_and_near_distances_that_change_most_Å_from_+1_to_0": ["C4–Ga1 1.830 → 1.777", "C2–Ga1 1.829 → 1.777", "C3–Ga1 1.830 → 1.868", "C7–C10 1.546 → 1.517", "C8–C5 1.545 → 1.516", "C6–C9 1.546 → 1.524"], "columns": "atom | place at x = 0, in Å from the defect's middle | move to x = 1, in Å | moments at x = 0 and 1, in μB", "nearest_atoms": ["Ga1 | 0.00 0.00 0.00 | -0.05 0.00 -0.01 | 0.22 0.12", "C1 | 1.02 -1.01 -1.02 | 0.02 0.01 0.02 | 0.01 0.03", "C2 | -1.08 -1.00 1.08 | 0.04 0.00 0.00 | 0.22 0.03", "C3 | 1.00 1.08 1.08 | 0.02 -0.01 -0.01 | 0.22 0.29", "C4 | -1.08 1.08 -1.01 | 0.04 0.00 0.01 | 0.23 0.03", "C5 | -0.03 -1.78 1.83 | -0.02 -0.02 0.02 | 0.04 0.00", "C6 | -1.83 0.03 -1.78 | -0.01 0.02 -0.01 | 0.04 0.01", "C7 | -0.03 1.83 -1.78 | -0.02 0.02 -0.02 | 0.04 0.00", "C8 | -0.92 -2.67 2.72 | 0.01 -0.01 0.01 | 0.04 0.00", "C9 | -2.72 0.92 -2.67 | 0.00 -0.01 0.00 | 0.04 0.01", "C10 | -0.92 2.72 -2.67 | 0.01 0.01 -0.01 | 0.04 0.00"]}, "curves_in_HSE06": {"columns": "x | Q in u½Å | the cell's energy in eV above its own minimum, of Ga_C(+1) | of Ga_C(0). Brackets mark a point that the curve leaves out, as one charge's electrons are changing their state there or before it, and a dash one that wasn't obtained.", "points": ["-3.64 | -2.07 | 2.590 | –", "-2.69 | -1.53 | 1.399 | –", "-1.81 | -1.03 | 0.617 | –", "-0.89 | -0.51 | 0.142 | (0.418)", "0.00 | 0.00 | 0.000 | (0.227)", "0.25 | 0.14 | 0.011 | 0.133", "0.50 | 0.28 | 0.045 | 0.061", "0.75 | 0.43 | 0.102 | 0.016", "1.00 | 0.57 | 0.184 | 0.000", "1.75 | 1.00 | (0.360) | 0.152", "2.48 | 1.41 | – | 0.611", "3.22 | 1.83 | – | 1.406", "4.00 | 2.27 | – | 2.603"]}, "host_crystal": {"primitive_cell_Å": ["0.0000 1.7799 -1.7799", "-1.7799 -1.7799 0.0000", "0.0000 1.7799 1.7799"], "supercell_matrix": [[-3, 0, 3], [-3, 0, -3], [-3, -6, -3]], "nearest_image_Å": 10.7, "means_over_directions_in_r²SCAN": {"optical_permittivity": 5.78, "static_permittivity": 5.78}, "masses_of_one_band_and_valley_in_HSE06": {"electron": {"density_of_states": 0.48, "harmonic_mean": 0.37}, "hole": {"density_of_states": 0.61, "harmonic_mean": 0.33}}}, "notes_on_the_results": {"notes_with_values_in_HSE06_unless_they_name_another_method": ["In HSE06 and HISS the carrier changes its orbital on the defect between the minima. The curves keep to one orbital, so barriers beyond that change are less sure.", "In r²SCAN the level lies outside the gap, so one of the two charges would give up its carrier to a band.", "In r²SCAN the curves leave out one or more points at or between the minima, from where the energy or slope breaks from their trend, so barriers beyond that are less sure."]}, "run_times": ["HSE06 relaxation and search for lower electronic states in our DFT code, 3 runs (216 atoms): 24 to 29 s each on one H100.", "HSE06 in our DFT code: both charges' relaxations, the points of both curves, and the searches for lower electronic states (216 atoms): 320 s on one H100.", "HSE06 relaxation of the perfect supercell, and band edges in the primitive cell, in our DFT code (216 atoms): 9 s on one H200.", "HSE06 electron–phonon couplings with the band edges in our DFT code (216 atoms): 79 s on one H100.", "DD-r²SCAN in our DFT code: both charges' relaxations, the points of both curves, and the searches for lower electronic states (216 atoms): 310 s on one H100.", "DD-r²SCAN relaxation of the perfect supercell, and band edges in the primitive cell, in our DFT code (216 atoms): 15 s on one H200.", "HISS in our DFT code: both charges' relaxations, the points of both curves, and the searches for lower electronic states (216 atoms): 411 s on one H100.", "HISS relaxation of the perfect supercell, and band edges in the primitive cell, in our DFT code (216 atoms): 27 s on one H200.", "r²SCAN in our DFT code: both charges' relaxations, the points of both curves, and the searches for lower electronic states (216 atoms): 1,474 s on 32 vCPUs (Intel Xeon).", "r²SCAN relaxation of the perfect supercell, and band edges in the primitive cell, in our DFT code (216 atoms): 27 s on 32 vCPUs (Intel Xeon)."]}